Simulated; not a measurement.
{"material": "Si₀.₅₆₂₅Ge₀.₄₃₇₅/Si₀.₃₁₂₅Ge₀.₆₈₇₅ on Ge(001)", "family": "junctions of silicon, germanium and tin", "design": {"substrate": "Ge", "face": "001", "first": "Si0.5625Ge0.4375", "second": "Si0.3125Ge0.6875"}, "junction": "Si₀.₅₆₂₅Ge₀.₄₃₇₅/Si₀.₃₁₂₅Ge₀.₆₈₇₅ on Ge(001)", "substrate": "Ge", "face": "001", "method": "VASP. Each layer is strained to the substrate's lattice and relaxed in r²SCAN+rVV10. Its band edges are HSE06's, plus the shift that spin–orbit coupling gives the valence edge in r²SCAN. A superlattice of the two, relaxed in r²SCAN, lines them up. An alloy's conduction edge is the centre of its lowest unfolded valley. Its valence edge comes from the centre of its cell's three top levels, split again by the standard three-band formula, with its parents' calculated splitting under this strain and the cell's own strength of spin–orbit coupling.", "check_against_measurements": {"summary": "Against 19 measured junctions on (001), the barrier for holes missed by 0.10 eV on average, which passed narrowly. Most were measured by only one laboratory each, 17 have pure silicon as one side, and only three differ in tin, by up to 10%. The four barriers for electrons all join silicon to alloys with at most 35% germanium, so those in germanium-rich or tin alloys are unchecked, as are junctions of germanium with its tin alloys, the (110) face and the gaps.", "properties": {"barrier for holes": {"bar": "met", "least_change_taken_as_resolved": "0.2 eV"}, "barrier for electrons": {"bar": "missed, with only four measured junctions against the six needed, though those were 0.05 eV off on average", "least_change_taken_as_resolved": "0.2 eV"}}}, "limits": "The atoms are at rest and the interfaces abrupt. Each layer is taken as coherent and uniform, whether or not it could be grown so. This method's gaps are mostly too small, by up to about 0.3 eV in cubic III–V compounds, 0.5 in cubic II–VI ones and 0.9 in ZnO, so it can close a narrow gap that is really open. Against the centre of the top levels in cells of 256 atoms, in r²SCAN without spin–orbit coupling, an alloy's valence edge was mostly within 0.04 eV, but up to 0.12 too low in alloys of very unlike anions, whose highest, partly localised level lay up to 0.18 above it. The small cell also mixes the valleys, so the conduction edge can lie 0.3 eV above the cell's lowest level, and is then uncertain by about 0.1.", "definition": "A barrier is the step in energy that a carrier meets in passing from the first layer into the second, as the mean of the superlattice's two interfaces. For electrons it is the second layer's conduction edge less the first's, and for holes the first layer's valence edge less the second's.", "barriers_eV": {"HSE06": {"electrons": 0.243, "holes": -0.106}, "HSE06 with spin–orbit coupling": {"electrons": 0.243, "holes": -0.129}}, "alignment_as_calculated": "of type II, with electrons in the first layer and holes in the second, whose edges lie 0.51 eV apart, though its smaller barrier is near enough to zero for the method's error to change the type", "first_layer": {"material": "Si0.5625Ge0.4375", "cell": "one special quasirandom structure of 32 atoms", "unstrained_a_by_Vegards_law_A": 5.527, "mean_strain_in_plane_percent": 2.23, "strain_along_growth_axis_percent": -1.86, "mean_tensile_stress_in_plane_GPa": 3.7, "mean_bond_lengths_A": {"Ge–Ge": 2.46, "Si–Ge": 2.42, "Si–Si": 2.38}, "band_gap_eV": {"HSE06": 0.655, "HSE06 with spin–orbit coupling": 0.64}, "HSE06_valleys_above_conduction_edge_eV": {"Δ": [0.39, 0.39, 0.0], "X": [0.48, 0.5, 0.18], "L": [0.58, 0.58, 0.58, 0.58], "Γ": [1.54]}, "splitting_of_top_two_valence_bands_from_its_parents_under_this_strain_eV": 0.25, "small_cells_own_highest_level_above_the_valence_edge_eV": -0.009, "structure_before_relaxing": {"cell_A": [[7.99, 0.0, 0.0], [0.0, 7.99, 0.0], [0.0, 0.0, 10.828]], "symbols": ["Si", "Si", "Ge", "Si", "Si", "Si", "Ge", "Si", "Ge", "Si", "Si", "Si", "Ge", "Ge", "Si", "Ge", "Si", "Si", "Si", "Si", "Si", "Ge", "Si", "Ge", "Ge", "Ge", "Si", "Ge", "Ge", "Ge", "Si", "Ge"], "positions_A": [[0.0, 0.0, 0.677], [1.998, 0.0, 2.03], [1.998, 1.998, 3.384], [0.0, 1.998, 4.737], [0.0, 0.0, 6.091], [1.998, 0.0, 7.444], [1.998, 1.998, 8.797], [0.0, 1.998, 10.151], [0.0, 3.995, 0.677], [1.998, 3.995, 2.03], [1.998, 5.993, 3.384], [0.0, 5.993, 4.737], [0.0, 3.995, 6.091], [1.998, 3.995, 7.444], [1.998, 5.993, 8.797], [0.0, 5.993, 10.151], [3.995, 0.0, 0.677], [5.993, 0.0, 2.03], [5.993, 1.998, 3.384], [3.995, 1.998, 4.737], [3.995, 0.0, 6.091], [5.993, 0.0, 7.444], [5.993, 1.998, 8.797], [3.995, 1.998, 10.151], [3.995, 3.995, 0.677], [5.993, 3.995, 2.03], [5.993, 5.993, 3.384], [3.995, 5.993, 4.737], [3.995, 3.995, 6.091], [5.993, 3.995, 7.444], [5.993, 5.993, 8.797], [3.995, 5.993, 10.151]]}, "structure_after_relaxing": {"cell_A": [[7.99, 0.0, 0.0], [0.0, 7.99, 0.0], [0.0, 0.0, 10.849]], "symbols": ["Si", "Si", "Ge", "Si", "Si", "Si", "Ge", "Si", "Ge", "Si", "Si", "Si", "Ge", "Ge", "Si", "Ge", "Si", "Si", "Si", "Si", "Si", "Ge", "Si", "Ge", "Ge", "Ge", "Si", "Ge", "Ge", "Ge", "Si", "Ge"], "positions_A": [[-0.007, 0.021, 0.703], [1.99, -0.018, 2.013], [1.998, 1.982, 3.39], [-0.017, 1.96, 4.741], [0.022, -0.006, 6.075], [1.991, -0.017, 7.414], [1.967, 1.953, 8.815], [-0.018, 1.96, 10.189], [0.023, 3.972, 0.678], [1.989, 4.013, 2.064], [1.968, 6.008, 3.361], [0.002, 6.031, 4.712], [-0.009, 4.003, 6.048], [1.989, 4.015, 7.467], [1.997, 6.037, 8.786], [0.003, 6.031, 10.158], [4.001, -0.007, 0.729], [5.999, 0.002, 2.041], [5.993, 1.951, 3.419], [4.013, 1.959, 4.743], [3.974, 0.021, 6.102], [6.001, 0.003, 7.442], [6.022, 1.981, 8.843], [4.015, 1.961, 10.191], [3.973, 4.005, 0.707], [6.002, 3.992, 2.097], [6.021, 6.037, 3.391], [3.992, 6.03, 4.714], [4.004, 3.971, 6.078], [6.002, 3.991, 7.499], [5.993, 6.008, 8.814], [3.992, 6.033, 10.158]]}}, "second_layer": {"material": "Si0.3125Ge0.6875", "cell": "one special quasirandom structure of 32 atoms", "unstrained_a_by_Vegards_law_A": 5.582, "mean_strain_in_plane_percent": 1.22, "strain_along_growth_axis_percent": -1.11, "mean_tensile_stress_in_plane_GPa": 2.0, "mean_bond_lengths_A": {"Ge–Ge": 2.453, "Si–Ge": 2.413, "Si–Si": 2.375}, "band_gap_eV": {"HSE06": 0.791, "HSE06 with spin–orbit coupling": 0.753}, "HSE06_valleys_above_conduction_edge_eV": {"Δ": [0.24, 0.24, 0.0], "X": [0.36, 0.34, 0.11], "L": [0.24, 0.24, 0.24, 0.25], "Γ": [0.84]}, "splitting_of_top_two_valence_bands_from_its_parents_under_this_strain_eV": 0.125, "small_cells_own_highest_level_above_the_valence_edge_eV": 0.003, "structure_before_relaxing": {"cell_A": [[7.99, 0.0, 0.0], [0.0, 7.99, 0.0], [0.0, 0.0, 11.038]], "symbols": ["Si", "Si", "Ge", "Ge", "Si", "Ge", "Si", "Si", "Si", "Ge", "Ge", "Ge", "Ge", "Ge", "Si", "Ge", "Ge", "Ge", "Ge", "Si", "Ge", "Ge", "Ge", "Ge", "Ge", "Ge", "Ge", "Ge", "Ge", "Ge", "Si", "Si"], "positions_A": [[0.0, 0.0, 0.69], [1.998, 0.0, 2.07], [1.998, 1.998, 3.449], [0.0, 1.998, 4.829], [0.0, 0.0, 6.209], [1.998, 0.0, 7.588], [1.998, 1.998, 8.968], [0.0, 1.998, 10.348], [0.0, 3.995, 0.69], [1.998, 3.995, 2.07], [1.998, 5.993, 3.449], [0.0, 5.993, 4.829], [0.0, 3.995, 6.209], [1.998, 3.995, 7.588], [1.998, 5.993, 8.968], [0.0, 5.993, 10.348], [3.995, 0.0, 0.69], [5.993, 0.0, 2.07], [5.993, 1.998, 3.449], [3.995, 1.998, 4.829], [3.995, 0.0, 6.209], [5.993, 0.0, 7.588], [5.993, 1.998, 8.968], [3.995, 1.998, 10.348], [3.995, 3.995, 0.69], [5.993, 3.995, 2.07], [5.993, 5.993, 3.449], [3.995, 5.993, 4.829], [3.995, 3.995, 6.209], [5.993, 3.995, 7.588], [5.993, 5.993, 8.968], [3.995, 5.993, 10.348]]}, "structure_after_relaxing": {"cell_A": [[7.99, 0.0, 0.0], [0.0, 7.99, 0.0], [0.0, 0.0, 11.04]], "symbols": ["Si", "Si", "Ge", "Ge", "Si", "Ge", "Si", "Si", "Si", "Ge", "Ge", "Ge", "Ge", "Ge", "Si", "Ge", "Ge", "Ge", "Ge", "Si", "Ge", "Ge", "Ge", "Ge", "Ge", "Ge", "Ge", "Ge", "Ge", "Ge", "Si", "Si"], "positions_A": [[0.03, 0.026, 0.678], [1.975, 0.001, 2.035], [2.017, 1.966, 3.438], [0.004, 1.967, 4.86], [0.004, -0.007, 6.237], [1.97, 0.003, 7.625], [1.962, 1.994, 8.997], [0.031, 1.994, 10.377], [0.006, 3.969, 0.658], [1.97, 3.994, 2.042], [1.981, 6.024, 3.413], [0.009, 6.025, 4.854], [0.008, 4.004, 6.231], [1.997, 3.992, 7.648], [2.016, 5.997, 8.991], [0.005, 5.995, 10.357], [3.965, -0.031, 0.671], [6.017, 0.006, 2.03], [5.973, 1.992, 3.462], [3.99, 1.992, 4.825], [3.99, 0.027, 6.212], [6.018, -0.024, 7.603], [6.03, 1.989, 9.003], [3.965, 1.989, 10.327], [3.991, 4.025, 0.649], [6.021, 3.989, 2.036], [6.01, 5.997, 3.436], [3.987, 5.998, 4.815], [3.984, 3.968, 6.204], [5.99, 4.019, 7.623], [5.975, 6.001, 8.997], [3.991, 6.001, 10.307]]}}, "superlattice_before_relaxing": {"cell_A": [[7.99, 0.0, 0.0], [0.0, 7.99, 0.0], [0.0, 0.0, 32.833]], "symbols": ["Si", "Si", "Ge", "Si", "Si", "Si", "Ge", "Si", "Ge", "Si", "Si", "Si", "Ge", "Ge", "Si", "Ge", "Si", "Si", "Si", "Si", "Si", "Ge", "Si", "Ge", "Ge", "Ge", "Si", "Ge", "Ge", "Ge", "Si", "Ge", "Si", "Si", "Ge", "Si", "Ge", "Si", "Si", "Si", "Si", "Si", "Si", "Si", "Ge", "Ge", "Si", "Ge", "Si", "Si", "Ge", "Ge", "Si", "Ge", "Si", "Si", "Si", "Ge", "Ge", "Ge", "Ge", "Ge", "Si", "Ge", "Ge", "Ge", "Ge", "Si", "Ge", "Ge", "Ge", "Ge", "Ge", "Ge", "Ge", "Ge", "Ge", "Ge", "Si", "Si", "Si", "Si", "Ge", "Ge", "Si", "Ge", "Ge", "Ge", "Ge", "Ge", "Ge", "Si", "Ge", "Ge", "Ge", "Ge"], "positions_A": [[7.983, 0.021, 0.703], [1.99, 7.973, 2.013], [1.998, 1.982, 3.39], [7.973, 1.96, 4.741], [0.022, 7.984, 6.075], [1.991, 7.973, 7.414], [1.967, 1.953, 8.815], [7.972, 1.96, 10.189], [0.023, 3.972, 0.678], [1.989, 4.013, 2.064], [1.968, 6.008, 3.361], [0.002, 6.031, 4.712], [7.981, 4.003, 6.048], [1.989, 4.015, 7.467], [1.997, 6.037, 8.786], [0.003, 6.031, 10.158], [4.001, 7.983, 0.729], [5.999, 0.002, 2.041], [5.993, 1.951, 3.419], [4.013, 1.959, 4.743], [3.974, 0.021, 6.102], [6.001, 0.003, 7.442], [6.022, 1.981, 8.843], [4.015, 1.961, 10.191], [3.973, 4.005, 0.707], [6.002, 3.992, 2.097], [6.021, 6.037, 3.391], [3.992, 6.03, 4.714], [4.004, 3.971, 6.078], [6.002, 3.991, 7.499], [5.993, 6.008, 8.814], [3.992, 6.033, 10.158], [7.983, 0.021, 11.552], [1.99, 7.973, 12.862], [1.998, 1.982, 14.239], [7.973, 1.96, 15.59], [0.023, 3.972, 11.527], [1.989, 4.013, 12.913], [1.968, 6.008, 14.21], [0.002, 6.031, 15.561], [4.001, 7.983, 11.578], [5.999, 0.002, 12.89], [5.993, 1.951, 14.268], [4.013, 1.959, 15.592], [3.973, 4.005, 11.556], [6.002, 3.992, 12.946], [6.021, 6.037, 14.239], [3.992, 6.03, 15.562], [0.03, 0.026, 16.951], [1.975, 0.001, 18.309], [2.017, 1.966, 19.711], [0.004, 1.967, 21.133], [0.004, 7.984, 22.51], [1.97, 0.003, 23.899], [1.962, 1.994, 25.271], [0.031, 1.994, 26.651], [0.006, 3.969, 16.931], [1.97, 3.994, 18.315], [1.981, 6.024, 19.687], [0.009, 6.025, 21.127], [0.008, 4.004, 22.504], [1.997, 3.992, 23.921], [2.016, 5.997, 25.265], [0.005, 5.995, 26.63], [3.965, 7.96, 16.944], [6.017, 0.006, 18.303], [5.973, 1.992, 19.736], [3.99, 1.992, 21.098], [3.99, 0.027, 22.485], [6.018, 7.966, 23.876], [6.03, 1.989, 25.277], [3.965, 1.989, 26.601], [3.991, 4.025, 16.923], [6.021, 3.989, 18.309], [6.01, 5.997, 19.709], [3.987, 5.998, 21.088], [3.984, 3.968, 22.477], [5.99, 4.019, 23.897], [5.975, 6.001, 25.27], [3.991, 6.001, 26.58], [0.03, 0.026, 27.991], [1.975, 0.001, 29.349], [2.017, 1.966, 30.751], [0.004, 1.967, 32.173], [0.006, 3.969, 27.971], [1.97, 3.994, 29.355], [1.981, 6.024, 30.727], [0.009, 6.025, 32.167], [3.965, 7.96, 27.984], [6.017, 0.006, 29.343], [5.973, 1.992, 30.776], [3.99, 1.992, 32.138], [3.991, 4.025, 27.963], [6.021, 3.989, 29.349], [6.01, 5.997, 30.749], [3.987, 5.998, 32.128]]}, "superlattice_after_relaxing": {"cell_A": [[7.99, 0.0, 0.0], [0.0, 7.99, 0.0], [0.0, 0.0, 32.833]], "symbols": ["Si", "Si", "Ge", "Si", "Si", "Si", "Ge", "Si", "Ge", "Si", "Si", "Si", "Ge", "Ge", "Si", "Ge", "Si", "Si", "Si", "Si", "Si", "Ge", "Si", "Ge", "Ge", "Ge", "Si", "Ge", "Ge", "Ge", "Si", "Ge", "Si", "Si", "Ge", "Si", "Ge", "Si", "Si", "Si", "Si", "Si", "Si", "Si", "Ge", "Ge", "Si", "Ge", "Si", "Si", "Ge", "Ge", "Si", "Ge", "Si", "Si", "Si", "Ge", "Ge", "Ge", "Ge", "Ge", "Si", "Ge", "Ge", "Ge", "Ge", "Si", "Ge", "Ge", "Ge", "Ge", "Ge", "Ge", "Ge", "Ge", "Ge", "Ge", "Si", "Si", "Si", "Si", "Ge", "Ge", "Si", "Ge", "Ge", "Ge", "Ge", "Ge", "Ge", "Si", "Ge", "Ge", "Ge", "Ge"], "positions_A": [[7.987, 0.005, 0.726], [2.001, 7.973, 2.012], [2.002, 1.98, 3.394], [7.973, 1.959, 4.74], [0.022, 7.981, 6.069], [1.991, 7.972, 7.41], [1.967, 1.951, 8.814], [7.972, 1.957, 10.186], [0.028, 3.986, 0.712], [2.002, 4.011, 2.073], [1.981, 6.008, 3.362], [0.001, 6.032, 4.696], [7.981, 4.006, 6.043], [1.989, 4.016, 7.467], [1.998, 6.04, 8.786], [0.003, 6.036, 10.155], [3.999, 8.011, 0.696], [5.989, 0.01, 2.034], [5.99, 1.949, 3.424], [4.014, 1.957, 4.749], [3.976, 0.021, 6.105], [6.002, 0.003, 7.441], [6.023, 1.979, 8.843], [4.016, 1.959, 10.195], [3.968, 3.971, 0.68], [5.988, 3.982, 2.094], [6.01, 6.037, 3.378], [3.995, 6.031, 4.72], [4.006, 3.971, 6.08], [6.003, 3.992, 7.501], [5.993, 6.011, 8.815], [3.992, 6.038, 10.162], [7.983, 0.022, 11.552], [1.982, 7.974, 12.868], [1.989, 1.993, 14.234], [7.972, 1.986, 15.607], [0.022, 3.974, 11.513], [1.98, 4.016, 12.903], [1.953, 6.002, 14.208], [0.009, 6.007, 15.6], [4.002, 7.983, 11.592], [6.007, 0.001, 12.901], [6.002, 1.961, 14.265], [4.013, 1.987, 15.563], [3.973, 4.009, 11.557], [6.01, 3.997, 12.94], [6.035, 6.031, 14.25], [3.985, 6.007, 15.534], [0.027, 0.007, 16.939], [1.971, 0.014, 18.301], [2.006, 1.969, 19.712], [0.004, 1.968, 21.142], [0.006, 7.979, 22.508], [1.969, 0.002, 23.901], [1.96, 1.994, 25.273], [0.032, 1.996, 26.656], [-0.004, 3.991, 16.901], [1.965, 3.981, 18.291], [1.985, 6.021, 19.663], [0.013, 6.025, 21.114], [0.009, 4.008, 22.503], [1.997, 3.992, 23.922], [2.016, 5.995, 25.268], [0.005, 5.992, 26.636], [3.965, 8.017, 16.947], [6.018, 0.006, 18.304], [5.983, 1.994, 19.735], [3.99, 1.994, 21.089], [3.988, 0.028, 22.481], [6.019, 7.964, 23.874], [6.032, 1.99, 25.277], [3.964, 1.988, 26.603], [4.0, 3.973, 16.915], [6.026, 3.991, 18.306], [6.003, 5.997, 19.708], [3.98, 5.996, 21.084], [3.983, 3.967, 22.476], [5.99, 4.02, 23.896], [5.975, 5.999, 25.272], [3.991, 6.0, 26.58], [0.031, 0.025, 27.993], [1.976, -0.004, 29.348], [2.025, 1.955, 30.752], [0.01, 1.961, 32.16], [0.007, 3.968, 27.986], [1.976, 3.997, 29.372], [1.981, 6.032, 30.746], [-0.0, 6.025, 32.182], [3.965, 7.956, 27.985], [6.017, 0.005, 29.345], [5.965, 1.987, 30.785], [3.985, 1.962, 32.162], [3.989, 4.026, 27.965], [6.015, 3.986, 29.359], [6.01, 5.998, 30.754], [3.995, 6.026, 32.146]]}, "run_times": ["r²SCAN+rVV10 relaxation of a strained layer in VASP, 2 runs (32 atoms): 1,375 to 2,199 s each on 16 vCPUs (AMD EPYC).", "r²SCAN and HSE06 levels of a strained layer in VASP, 2 runs (32 atoms): 1,214 to 2,738 s each on 16 vCPUs (AMD EPYC, Intel Xeon).", "r²SCAN levels of a strained layer, without and with spin–orbit coupling, in VASP, 2 runs (32 atoms): 579 to 816 s each on 16 vCPUs (AMD EPYC).", "r²SCAN relaxation of the superlattice in VASP (96 atoms): 850 s on 60 vCPUs (AMD EPYC)."]}